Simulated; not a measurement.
{"formula": "C6H8KNO4", "space_group": "C2/c", "property": "one free layer's structure and bands, and the energy to peel it off the crystal", "method": {"name": "r²SCAN+rVV10, with HSE06 for the gap that is marked so", "program": "dft", "known_error": "In our tests its exfoliation energies lay within the wide scatter of measurements for three crystals and 35% under the one measurement for a fourth, the gaps of 11 monolayers were on average a fifth narrower than tunnelling spectra give on a substrate (which itself narrows them), and the ionisation energies of three dichalcogenides were within 0.15 eV of the usual values on a substrate, so that with the narrow gaps their affinities came out 0.4 to 0.6 eV too large, while wide-gap BN's ionisation energy was 1.5 eV too small. Those tests were all without HSE06."}, "notes": ["X lies along the layer's a, and Y along its b.", "The layer's values leave out spin–orbit coupling.", "The shortest contact between the crystal's layers is H–H.", "The layer was relaxed with about 14 Å of vacuum between its images, keeping its symmetry, and wasn't tested for distortions or unstable vibrations. Its cell is converged to about 0.3% by its stress, with any steps made between relaxations in fixed cells.", "The space group and the ground state are the bulk crystal's, as are the sizes of the errors in the later notes, though their warnings about the method hold for the layer too.", "The remaining notes are on the crystal's structure and ground state.", "The gap in r²SCAN+rVV10 is typically 20 to 30% too narrow, by our tests."], "caution": "Some of these results are doubtful; see the notes after them.", "structure": {"free_layer": {"layer_group_in_its_standard_setting": "p2_1/b11", "cell": {"a": 5.165, "b": 14.279, "gamma": 90.0}, "columns": ["element", "x", "y", "height_Å"], "atoms": [["K", 0.6763, 0.5984, -0.438], ["K", 0.8237, 0.0984, -0.438], ["K", 0.1763, 0.9016, 0.438], ["K", 0.3237, 0.4016, 0.438], ["C", 0.1653, 0.4414, -4.339], ["C", 0.3347, 0.9414, -4.339], ["C", 0.6562, 0.7178, -4.016], ["C", 0.8438, 0.2178, -4.016], ["C", 0.6467, 0.2341, -2.942], ["C", 0.8533, 0.7341, -2.942], ["C", 0.0275, 0.9008, -2.7], ["C", 0.4725, 0.4008, -2.7], ["C", 0.0302, 0.6707, -2.591], ["C", 0.4698, 0.1707, -2.591], ["C", 0.6451, 0.3273, -2.281], ["C", 0.8548, 0.8273, -2.281], ["C", 0.1451, 0.1727, 2.281], ["C", 0.3549, 0.6727, 2.281], ["C", 0.5302, 0.8293, 2.591], ["C", 0.9698, 0.3293, 2.591], ["C", 0.5275, 0.5992, 2.7], ["C", 0.9725, 0.0992, 2.7], ["C", 0.1467, 0.2659, 2.942], ["C", 0.3533, 0.7659, 2.942], ["C", 0.1562, 0.7822, 4.016], ["C", 0.3438, 0.2822, 4.016], ["C", 0.6653, 0.0586, 4.339], ["C", 0.8347, 0.5586, 4.339], ["O", 0.1484, 0.8758, -3.854], ["O", 0.3516, 0.3758, -3.854], ["O", 0.071, 0.9768, -2.168], ["O", 0.429, 0.4768, -2.168], ["O", 0.5185, 0.7779, -1.01], ["O", 0.9815, 0.2779, -1.01], ["O", 0.6691, 0.9182, -0.635], ["O", 0.8309, 0.4182, -0.635], ["O", 0.1691, 0.5818, 0.635], ["O", 0.3309, 0.0818, 0.635], ["O", 0.0185, 0.7221, 1.01], ["O", 0.4815, 0.2221, 1.01], ["O", 0.571, 0.5232, 2.168], ["O", 0.929, 0.0232, 2.168], ["O", 0.6484, 0.6242, 3.854], ["O", 0.8516, 0.1242, 3.854], ["N", 0.6797, 0.8422, -1.292], ["N", 0.8203, 0.3422, -1.292], ["N", 0.1797, 0.6578, 1.292], ["N", 0.3203, 0.1578, 1.292], ["H", 0.0913, 0.4114, -5.261], ["H", 0.4087, 0.9114, -5.261], ["H", 0.6975, 0.7631, -4.872], ["H", 0.8025, 0.2631, -4.872], ["H", 0.245, 0.0092, -4.528], ["H", 0.255, 0.5092, -4.528], ["H", 0.6595, 0.6451, -4.354], ["H", 0.8405, 0.1451, -4.354], ["H", 0.0386, 0.2347, -3.669], ["H", 0.4614, 0.7347, -3.669], ["H", 0.0085, 0.45, -3.617], ["H", 0.4915, 0.95, -3.617], ["H", 0.0375, 0.6022, -3.054], ["H", 0.4625, 0.1022, -3.054], ["H", 0.1724, 0.686, -1.826], ["H", 0.3276, 0.186, -1.826], ["H", 0.6724, 0.814, 1.826], ["H", 0.8276, 0.314, 1.826], ["H", 0.5375, 0.8978, 3.054], ["H", 0.9625, 0.3978, 3.054], ["H", 0.5085, 0.05, 3.617], ["H", 0.9915, 0.55, 3.617], ["H", 0.5386, 0.2653, 3.669], ["H", 0.9614, 0.7653, 3.669], ["H", 0.1595, 0.8549, 4.354], ["H", 0.3405, 0.3549, 4.354], ["H", 0.745, 0.4908, 4.528], ["H", 0.755, 0.9908, 4.528], ["H", 0.1975, 0.7369, 4.872], ["H", 0.3025, 0.2369, 4.872], ["H", 0.5913, 0.0886, 5.261], ["H", 0.9087, 0.5886, 5.261]], "relaxed_in": "r²SCAN+rVV10"}, "bulk_crystal": {"cell": {"a": 23.589, "b": 5.223, "c": 14.166, "beta": 114.64}, "sites": [["K", "8f", 0.2304, 0.0747, 0.3882], ["C", "8f", 0.047, 0.4281, 0.9188], ["C", "8f", 0.0651, 0.1077, 0.157], ["C", "8f", 0.1133, 0.0942, 0.673], ["C", "8f", 0.1246, 0.2705, 0.5133], ["C", "8f", 0.1283, 0.2726, 0.7469], ["C", "8f", 0.1441, 0.0978, 0.6005], ["O", "8f", 0.0711, 0.3907, 0.502], ["O", "8f", 0.1492, 0.3137, 0.4537], ["O", "8f", 0.2031, 0.2368, 0.1903], ["O", "8f", 0.2212, 0.0834, 0.0622], ["N", "8f", 0.1902, 0.0752, 0.117], ["H", "8f", 0.0022, 0.369, 0.9157], ["H", "8f", 0.0253, 0.0828, 0.0818], ["H", "8f", 0.0415, 0.4832, 0.3457], ["H", "8f", 0.0481, 0.1, 0.218], ["H", "8f", 0.0786, 0.2647, 0.9348], ["H", "8f", 0.0838, 0.2986, 0.1565], ["H", "8f", 0.1065, 0.2779, 0.8008], ["H", "8f", 0.1631, 0.4168, 0.7557]], "relaxed_in": "r²SCAN+rVV10", "starting_structure": "a measured one from the Crystallography Open Database"}}, "values": {"exfoliation_energy_meV_per_Å2": 13.5, "exfoliation_energy_meV_per_atom": 12, "layer_band_gap_eV": 3.27, "layer_gap_is_direct": null, "layer_least_direct_gap_eV": 3.29, "layer_least_direct_gap_at": "a point 0.8 of the way from Γ to X", "layer_band_gap_hse06_eV": 4.15, "layer_ionisation_energy_eV": 5.19, "layer_electron_affinity_eV": 1.92, "layer_magnetic_order": "none", "layer_thickness_between_outermost_nuclei_Å": 10.52, "layer_strain_when_freed_percent": {"least": -1.1, "greatest": 0.8}, "layer_spacing_in_the_crystal_Å": 10.72, "shortest_contact_between_layers_Å": 2.29}, "ground_state": {"method": "r²SCAN+rVV10", "program": "dft", "energy_above_hull_meV_per_atom": 360, "magnetic_order": "none"}, "notes_on_the_results": {"notes": ["The layer's gap comes out indirect, with its valence top at Γ and its conduction bottom at a point 0.9 of the way from Γ to X, but by under 0.1 eV, too little for the method to settle.", "In HSE06, by the DFT code, at the same positions and without spin–orbit coupling, the layer's gap is 4.15 eV, direct or nearly so. The crystal's gap in HSE06 is 4.12 eV."]}, "run_times": {"this_property": ["r²SCAN+rVV10 single point, 10 runs (80 atoms): from 16 s to 27 s (both of those: 30 k-points) on 16 vCPUs (AMD EPYC), summing to 3.2 min.", "r²SCAN+rVV10 relaxation in a fixed cell, 7 runs (80 atoms): from 37 s (10 k-points, cell with vacuum, 8 steps) to 94 s (30 k-points, 18 steps) on 16 vCPUs (AMD EPYC), summing to 6.9 min.", "r²SCAN+rVV10 single point with band energies, 2 runs (80 atoms, 10 k-points, cell with vacuum): 35 s (bands at 19 k-points) and 55 s (bands at 46 k-points) on 16 vCPUs (AMD EPYC).", "HSE06 single point with band energies, 2 runs (80 atoms): 34 s (10 k-points, bands at 3 k-points) and 71 s (4 k-points, bands at 2 k-points, cell with vacuum) on 32 vCPUs (AMD EPYC).", "Together these used 4.0 vCPU-hours."]}}